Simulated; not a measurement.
{"formula": "Ti6TaAl5", "space_group": "Cmmm", "property": "plasma frequency and Fermi velocity", "method": {"name": "r²SCAN", "program": "The DFT code and BoltzTraP2 26.3.1", "known_error": "In our tests on 28 metals, its plasma frequencies missed the measured ones by 13% in the median and were mostly too high, most of all in the magnets Fe and FeSn, at 1.7 and 2.6 times the measured."}, "notes": ["BoltzTraP2 interpolated the bands from 478 irreducible k-points. The sums over the Fermi surface are at 300 K, without spin–orbit coupling. The plasma frequency is Drude's, unscreened. All electrons are taken to have one mean free path λ, which isn't calculated. Correlations that make electrons heavier are left out."], "structure": {"cell": {"a": 4.514, "b": 13.614, "c": 6.354}, "sites": [["Ti", "4k", 0, 0, 0.264], ["Ti", "8n", 0, 0.3313, 0.2413], ["Ta", "2b", 0.5, 0, 0], ["Al", "2c", 0.5, 0, 0.5], ["Al", "4i", 0, 0.1529, 0], ["Al", "4j", 0, 0.1709, 0.5]], "relaxed_in": "r²SCAN", "starting_structure": "a calculated one from the Alexandria database"}, "values": {"plasma_frequency_eV": 2.07, "rms_fermi_velocity_1e5_m_per_s": 1.85, "resistivity_times_mean_free_path_1e-16_ohm_m2": 22.5, "lowest_plasma_frequency_eV": 1.95, "highest_plasma_frequency_eV": 2.13, "resistivity_times_mean_free_path_along_best_axis_1e-16_ohm_m2": 21.1, "resistivity_times_mean_free_path_along_worst_axis_1e-16_ohm_m2": 25.2}, "ground_state": {"method": "r²SCAN", "program": "dft", "energy_above_hull_meV_per_atom": 47, "magnetic_order": "none"}, "notes_on_the_results": {"notes": ["The plasma frequency is 2.13 eV along a, 2.11 along b and 1.95 along c, with a root mean square of 2.07. On their own k-mesh, these sums have 0.77 states per eV and atom at the Fermi level.", "The resistivity times λ is 21.1 × 10⁻¹⁶ Ω m² along b, 21.6 along a and 25.2 along c, with a harmonic mean of 22.5."]}, "run_times": {"this_property": ["r²SCAN single point with band energies, 5 runs (12 atoms, 216 k-points): from 4 s (bands at 80 k-points) to 18 s (bands at 192 k-points) on 16 vCPUs, summing to 51 s.", "BoltzTraP2, band interpolation and Boltzmann transport, 3 runs (12 atoms, 8 bands): from 4 s (80 irreducible k-points) to 6 s (478 irreducible k-points) on 4 vCPUs (AMD EPYC), summing to 14 s.", "Together these used 15 vCPU-minutes."]}}